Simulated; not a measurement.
{"material": "P2₁/m TaSe₃(001) on R-3m LiPb(01-12)", "family": "joints between two conductors", "design": {"substrate": "LiPb", "film": "TaSe3", "fit": 1}, "method": "One abrupt interface between two stoichiometric slabs in vacuum, at 0 K, with the film strained to the substrate. Each crystal was relaxed beforehand in r²SCAN+rVV10 in VASP. The learned potential PET-MAD ranked its faces and endings, and with D3 chose the arrangement, and but for a ferromagnet set the film's thinning and inner displacements and each slab's far face, which DFT holds as they are. r²SCAN+rVV10 in our DFT code (PAW, 480 eV, dipole correction) relaxed up to 6 Å on each side of the interface, and the same atoms of each slab alone, for up to three pairs of endings. The values are those of the pair with the highest work of separation less what its two cuts cost in the potential.", "check_against_measurements": {"summary": "The works were compared with published values for 30 pairs. The 6 pairs of solid elements, whose values rest on estimated surface energies, were 0.27 J/m² off (root mean square), but the 24 of a metal on a carbide, nitride or boride, mostly measured as liquid drops and then raised by 28% (the median by which the solid metals' calculated surface energies exceed their liquids' measured surface tensions), were 1.3 J/m² too high on average, and their differences hardly beat predicting none (1.15 against 1.26 J/m²). The work functions of 41 faces, nearly all of elements, were 0.31 eV off, and 0.11 eV too low on average. Works between other compounds, and the distance, are unchecked. About a fifth of the library was added after this comparison: most of its magnets, ordered alloys and semimetals, every crystal of over 24 atoms, and those with Pr, Nd or a noble gas.", "properties": {"work of separation": {"bar": "missed, with an error in a change of 1.18 J/m², against a bar of 0.45 and 1.44 for predicting no change", "least_change_taken_as_resolved": "1.45 J/m²"}, "contact potential": {"bar": "missed, with an error in a change of 0.41 eV, against a bar of 0.30 and 0.82 for predicting no change", "least_change_taken_as_resolved": "0.45 eV"}}}, "warnings": ["Nothing tests whether the two crystals would react, or whether this interface could be grown. Other faces, endings or oxygen contents can give very different values."], "caution": "Some of these results are doubtful; see the notes after them.", "substrate": {"formula": "LiPb", "space_group": "R-3m", "lattice_lengths_A": [4.973, 4.973, 6.115], "face": "(01-12)", "cells_in_the_ending": 1, "outer_planes_before_relaxing": "LiPb, LiPb at 2.5 Å", "bare_work_function_eV": 3.86}, "film": {"formula": "TaSe3", "space_group": "P2_1/m", "lattice_lengths_A": [9.876, 3.516, 10.539], "face": "(001)", "cells_in_the_ending": 1, "outer_planes_before_relaxing": "Se, Se₂ at 0.6 Å, Ta at 1.1 Å, Ta at 2.5 Å", "bare_work_function_eV": 5.71}, "fit": "1 cell of TaSe₃(001) on 2 of LiPb(01-12), with [010] along [01-1-1], in 35.0 Å² and 52 atoms; the film is strained by +0.7% and +0.1% in the plane and +0.7% along its normal", "values": {"work_of_separation_J_per_m2": 0.85, "shortest_distance_across_A": 2.66, "contact_potential_eV": 1.86}, "standard_errors": {}, "definitions": {"work_of_separation_J_per_m2": "The energy to part the interface into two relaxed slabs, with the film still strained.", "shortest_distance_across_A": "The shortest distance between an atom of the substrate and one of the film.", "contact_potential_eV": "The film's work function less the substrate's, on the bare faces that join."}, "search": ["the learned potential PET-MAD, with D3's dispersion, relaxed 32 placings, and has a work of separation of 0.99 J/m² for this one", "LiPb ends, before relaxing and in one cell of its face, in LiPb, LiPb at 2.5 Å", "TaSe₃ ends, before relaxing and in one cell of its face, in Se, Se₂ at 0.6 Å, Ta at 1.1 Å, Ta at 2.5 Å"], "other_endings": [], "bonding": "shortest distance across 2.66 Å (Se–Li, the film's atom first); contacts within 1.17 times their covalent radii and 0.7 Å of both atoms' shortest: Se–Li 14.3 per nm² at 2.66–2.73 Å, Se–Pb 2.9 per nm² at 3.03 Å", "structure": {"cell_A": [[3.521, 0.0, 0.0], [0.0, 9.946, 0.0], [0.0, 0.0, 44.8]], "symbols": "Li Pb Li Pb Li Pb Li Pb Li Pb Li Pb Li Pb Li Pb Li Pb Li Pb Se Se Se Ta Ta Se Se Se Se Se Se Ta Ta Se Se Se Se Se Se Ta Ta Se Se Se Se Se Se Ta Ta Se Se Se", "substrate_atoms": 20, "positions_from_the_learned_potential_A": [[0.02, 0.01, 6.7], [1.77, 2.5, 6.7], [0.02, 2.5, 9.23], [1.78, 0.01, 9.14], [0.02, 0.0, 11.67], [1.78, 2.49, 11.67], [0.02, 2.19, 14.0], [1.78, 9.62, 14.15], [0.03, 9.88, 18.04], [1.79, 2.09, 16.47], [0.02, 4.98, 6.7], [1.77, 7.47, 6.7], [0.02, 7.47, 9.23], [1.78, 4.99, 9.14], [0.02, 4.97, 11.67], [1.78, 7.46, 11.67], [0.03, 7.09, 14.14], [1.78, 4.68, 14.36], [0.03, 5.15, 17.17], [1.79, 7.69, 16.61], [0.04, 9.04, 38.1], [0.04, 2.16, 37.29], [1.8, 4.95, 37.03], [1.81, 0.27, 36.63], [0.04, 4.05, 35.3], [0.05, 9.22, 34.97], [1.8, 5.96, 34.76], [1.81, 2.2, 34.6], [0.04, 3.97, 32.56], [0.04, 0.21, 32.44], [1.8, 6.83, 32.15], [1.8, 2.12, 31.85], [0.04, 5.88, 30.45], [0.04, 1.14, 30.14], [1.81, 3.97, 29.85], [1.8, 7.53, 29.35], [0.04, 5.54, 27.66], [0.04, 9.09, 27.15], [1.81, 1.97, 26.86], [1.81, 7.19, 26.56], [0.04, 1.0, 25.15], [0.04, 6.23, 24.86], [1.8, 2.91, 24.56], [1.81, 9.09, 24.44], [0.04, 0.86, 22.4], [0.05, 7.02, 22.44], [1.81, 3.81, 21.96], [1.8, 8.89, 21.73], [0.04, 2.77, 20.37], [0.04, 7.97, 19.96], [1.8, 0.86, 19.74], [1.8, 3.98, 18.78]], "relaxed_positions_A": [[0.02, 0.01, 6.7], [1.77, 2.5, 6.7], [0.02, 2.5, 9.23], [1.78, 0.01, 9.14], [0.02, 0.0, 11.67], [1.78, 2.49, 11.67], [0.02, 2.03, 13.97], [1.78, 9.52, 14.21], [0.04, 9.89, 18.05], [1.79, 2.08, 16.43], [0.02, 4.98, 6.7], [1.77, 7.47, 6.7], [0.02, 7.47, 9.23], [1.78, 4.99, 9.14], [0.02, 4.97, 11.67], [1.78, 7.46, 11.67], [0.02, 6.99, 14.16], [1.78, 4.55, 14.36], [0.03, 5.11, 17.19], [1.79, 7.64, 16.65], [0.04, 9.05, 38.21], [0.04, 2.17, 37.39], [1.8, 4.95, 37.13], [1.81, 0.27, 36.74], [0.04, 4.05, 35.4], [0.04, 9.23, 35.07], [1.8, 5.97, 34.87], [1.8, 2.2, 34.7], [0.04, 3.98, 32.66], [0.04, 0.22, 32.54], [1.8, 6.84, 32.26], [1.8, 2.13, 31.95], [0.04, 5.88, 30.55], [0.04, 1.15, 30.24], [1.8, 3.98, 29.95], [1.8, 7.53, 29.45], [0.04, 5.55, 27.76], [0.04, 9.1, 27.25], [1.8, 1.98, 26.97], [1.8, 7.2, 26.66], [0.04, 1.0, 25.25], [0.04, 6.24, 24.96], [1.8, 2.92, 24.66], [1.8, 9.1, 24.55], [0.04, 0.85, 22.49], [0.04, 7.04, 22.52], [1.8, 3.82, 22.03], [1.8, 8.9, 21.8], [0.04, 2.78, 20.46], [0.04, 8.01, 20.03], [1.8, 0.86, 19.83], [1.8, 3.92, 18.83]], "largest_force_eV_per_A": 0.023}, "notes_on_the_results": {"warnings": ["The interface has rearranged, moving an atom of Li in LiPb by 1.4 Å. The work includes that, and another search could end elsewhere."]}, "run_times": ["structure search with the learned potential PET-MAD and D3 (52 atoms): 97 s on 16 vCPUs (AMD EPYC).", "r²SCAN+rVV10 relaxation of a slab in our DFT code, 3 runs (20 to 52 atoms): 33 to 124 s each on 16 vCPUs (AMD EPYC).", "r²SCAN+rVV10 single point of a slab in our DFT code, 3 runs (20 to 52 atoms): 15 to 94 s each on 16 vCPUs (AMD EPYC, Intel Xeon)."]}